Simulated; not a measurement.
{"formula": "K2CuUCl8", "space_group": "P2/m", "property": "electric field gradients and quadrupole couplings", "method": {"name": "r²SCAN+U (U = 1 eV on uranium)", "program": "dft", "known_error": "In our tests on 74 crystals, none a known magnet or with a U, 83 quadrupole couplings lay typically 10% from the measured ones, but small ones can be far off, and in four salts with nearly degenerate d orbitals Fe's Mössbauer splittings were mostly 1.6 to 3 times too large."}, "notes": ["The gradients are for atoms at rest. Vzz is the tensor's principal value of largest size. A coupling is the size of eQVzz/h, for the isotope's tabulated quadrupole moment Q (Stone, IAEA, INDC(NDS)-0833, 2021). A site's number counts its element's sites in the structure's order.", "Spin–orbit coupling is left out, which can move the gradients at and beside U. In our tests it moved some heavy elements' by next to nothing, and Bi's in Bi₂Se₃ by over half.", "The gradients are those of the magnetic state, whose order, uneven filling of the orbitals or slight distortion can give a site a gradient or an asymmetry that the structure's symmetry forbids. Where it makes a site's atoms differ, the largest is given. An NQR line leaves out the hyperfine field of that order, which would split it.", "The remaining notes are on the crystal's structure and ground state.", "r²SCAN binds monovalent Cu in halides too weakly against divalent Cu and the metal, by 0.3 to 0.5 eV for each Cu atom in our tests against measurement. So it makes the real CuCl, CuBr and CuI unstable, and halides with less Cu too stable.", "The ground state's moments on uranium are the spins alone, without the orbital moments that spin–orbit coupling brings. The real moments on uranium, and their order, may be quite different, or they may vanish.", "The ground state's two gaps alone don't show whether spin–orbit coupling has inverted the bands.", "In our tests on UO₂, CeO₂ and CeF₃, the gap in r²SCAN+U was about 1 to 3 eV too narrow (against the measured gaps in Chen and Kaltsoyannis, J. Phys. Chem. C 126, 11426, 2022; Lukens et al., Chemical Science, 2023; and Itoh et al., Journal of Luminescence, 2009).", "r²SCAN+U can choose the wrong magnetic order, or give one to a crystal that really has none."], "caution": "The crystal's structure or ground state is in some doubt; see the notes after the results.", "structure": {"cell": {"a": 6.448, "b": 9.509, "c": 6.425, "beta": 97.61}, "sites": [["K", "2i", 0, 0.2289, 0], ["Cu", "1g", 0.5, 0, 0.5], ["U", "1h", 0.5, 0.5, 0.5], ["Cl", "2m", 0.2223, 0, 0.2831], ["Cl", "2n", 0.148, 0.5, 0.2615], ["Cl", "4o", 0.3707, 0.3034, 0.7197]], "relaxed_in": "r²SCAN+U (U = 1 eV on uranium)", "starting_structure": "a calculated one from the Alexandria database"}, "values": {"sites": {"K": {"Vzz_1e21_V_per_m2": 1.13, "asymmetry": 0.09, "isotope": "39K", "quadrupole_coupling_size_MHz": 1.65, "highest_NQR_line_MHz": 0.824}, "Cu": {"Vzz_1e21_V_per_m2": -4.93, "asymmetry": 0.03, "Vzz_axis": "towards a neighbouring Cl", "isotope": "63Cu", "quadrupole_coupling_size_MHz": 26.2, "highest_NQR_line_MHz": 13.1}, "U": {"Vzz_1e21_V_per_m2": null}, "Cl1": {"Vzz_1e21_V_per_m2": 12.0, "asymmetry": 0.1, "isotope": "35Cl", "quadrupole_coupling_size_MHz": 23.6, "highest_NQR_line_MHz": 11.8}, "Cl2": {"Vzz_1e21_V_per_m2": 5.32, "asymmetry": 0.26, "isotope": "35Cl", "quadrupole_coupling_size_MHz": 10.5, "highest_NQR_line_MHz": 5.31}, "Cl3": {"Vzz_1e21_V_per_m2": 5.47, "asymmetry": 0.15, "isotope": "35Cl", "quadrupole_coupling_size_MHz": 10.8, "highest_NQR_line_MHz": 5.42}}}, "ground_state": {"method": "r²SCAN+U", "program": "dft", "energy_above_hull_meV_per_atom": 76, "magnetic_order": "ferromagnetic", "kind_of_order_is_decided_in_this_method": false}, "notes_on_the_results": {"notes": ["In 10²¹ V/m², Vzz comes out as −11.7 (asymmetry 0.52) at U. That isn't given as a value, since the f shell may be partly filled, and this calculation can't be relied on for which of its orbitals are filled.", "By Löwdin's projections, Cu's d orbitals hold 9.70 electrons, and dxy + dx²−y² − (dxz + dyz)/2 − dz² is +0.28, with z along the axis of Vzz. These counts move charge from anions to cations, so they compare only between sites with like neighbours, and to about 0.03 electron. A positive imbalance makes Vzz more positive, but uneven p orbitals, which aren't counted, often outweigh it.", "The remaining notes are on the crystal's structure and ground state.", "The magnetic order is undecided, since the lowest states are too close to rank with confidence.", "The electrons with a U may settle in several states, and this is the lowest that a search found in this cell."]}, "run_times": {"this_property": ["r²SCAN+U single point with electric field gradients (12 atoms, 120 k-points, spin-polarised): 56 s on 16 vCPUs (Intel Xeon).", "r²SCAN+U single point (12 atoms, 120 k-points, spin-polarised): 68 s on 16 vCPUs (Intel Xeon).", "Together these used 33 vCPU-minutes."]}}